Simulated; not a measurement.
{"title": "Selective deposition: binding and first reactions of AlEt₃ [triethylaluminium] on amorphous SiO₂ with 4.1 OH per nm²", "notation": "A star marks what is bound to the surface. Et is ethyl.", "series": [{"series": "Selective deposition: AlEt₃ [triethylaluminium] on each surface", "what_changes": "the surface"}, {"series": "Selective deposition: each precursor on amorphous SiO₂ with 4.1 OH per nm²", "what_changes": "the precursor"}], "method": {"slab": "The slab was cut from a glass that the learned potential PET-MAD-S 1.6 quenched from the melt, and that r²SCAN+rVV10 relaxed to zero stress. Its lower part is held, and the cut bonds there are capped with H or OH. That potential chose which silanols to condense, and annealed the top, and r²SCAN+rVV10 then chose among several forms. For this record DFT relaxed all but the 34 held atoms of the slab's 101 (Si₂₉H₁₂O₆₀), in a periodic cell of 12.05 by 12.04 Å at 91° (1.45 nm²) that is 32.5 Å high.", "dft": "Plane-wave PAW DFT, with a cutoff of 540 eV (around which the plane waves fade out), the Γ point alone, Gaussian smearing of 0.01 eV and a dipole correction. Each gas is one molecule in a box, at the same cutoff. Structures were converged on r²SCAN+rVV10's own forces, to 0.03 eV/Å unless a doubt says otherwise, by our optimiser, in which a learned potential only chooses the next point. Each energy is then a single point with a search for lower electronic states, magnetic ones included. The values in HSE06-D3(BJ), optB88-vdW, rev-vdW-DF2 and ωB97M-V are such single points on r²SCAN+rVV10's structures, and not those methods' own minima or saddles.", "search_for_poses": "Poses of the whole molecule were proposed by the learned potential PET-MAD-S 1.6.0 and another learned potential, from 240 starts and by brief heating. DFT relaxed 7 of the lowest. The bound state is the lowest that stayed whole, of those and of the reactions' own starts, and a lower one may exist.", "search_for_reactions": "The sorts of reaction were chosen by rule, from the molecule's groups and the face's sites. Each was searched with the potential PET-MAD (PET-MAD-S 1.6, learned from r²SCAN without spin), with D3(BJ) added, from many docked starts at a few sites of each kind and from the lowest poses, by climbing from half-made bonds and by driving them. A second search with a learned potential proposed further paths. DFT followed the likeliest paths of the likeliest sorts, going by their tops and by how firmly their products are held. A product is its own path's, and a lower one may lie at another site. A saddle has a negative curvature in DFT, and was followed down on both sides. No barrier was searched for between the gas, the bound state and a path's own start. A lower path, or another reaction altogether, may exist.", "warnings": "The optimiser's points go through the program's interface for dynamics, which can warn of a trajectory's energy whenever the search jumps to an unrelated structure. A real change of electronic state at a given structure shows against its single point, and is then listed as a doubt.", "states": "All of these are r²SCAN+rVV10's, unless a key names another method. An atom's number is its place in the cell, and a bonded neighbour is any atom within about 1.3 times the sum of the covalent radii, which at a saddle can be a mere contact. Energies count from the surface before the step, with any arriving gas far away. An imaginary wavenumber is from DFT's curvature along a direction that the optimiser's model gave, so its size is a lower limit. A slab's gap and edges are those of the whole thin slab at its k-points, surface states and underside included, so they aren't the material's own. Where a molecule has no bound empty level, its LUMO is a state of its box. The dipole is the whole cell's, and is positive where its positive end is on top. Lists of vibrations hold the other atoms still, and so can give a smaller imaginary one. Positions are those of the molecule and the atoms that hold it, with the vacuum along +z."}, "known_errors": ["This method's transition states missed our check against measurements: r²SCAN+rVV10 put 18 of 19, mostly of small molecules on silicon and metals, lower against the gas than experiments do, and was off by 0.38 eV on average (76% of their mean size, or 3.7 decades in a rate at 250 °C), and rev-vdW-DF2 by 0.30 eV (59%). A second check judged r²SCAN+rVV10's mean errors by pass marks that we fixed beforehand. Its measurements are mostly of small molecules, and its desorptions mostly of weakly bound ones, near 200 K. The 55 free-energy barriers to desorption from metals were 22% off, mostly too high, which passes, but is no better than guessing one value for all (rev-vdW-DF2 was 30% off, mostly too low, and misses). Without Au and Ag r²SCAN+rVV10's error is 32%, which would miss. The 31 on bare oxides and graphite were 18% off, which passes (rev-vdW-DF2 was 29% off, and misses). The 20 prefactors of desorption were 1.5 decades off, mostly too high, which only just passes, but is no better than guessing one value for all. The 16 free-energy barriers to a first reaction on metals were 26% off, mostly too low, which misses (rev-vdW-DF2 was 26% off, mostly too low, and misses). The 14 free-energy barriers to a layer's decomposition on metals were 51% off, mostly too high, which misses, and is no better than guessing one value for all (rev-vdW-DF2 was 50% off, and misses). The worst was four times too high, in a perfect layer that left its fragments no free site, and 3 more layers gave no value. The 10 chances that a precursor reacts at a collision were 4.2 decades off, too high in 8, which misses, and is no better than guessing one value for all (rev-vdW-DF2 was 4.0 decades off, too high in 8, and misses). About half of those references are our estimates from the dose that saturates a face, whereas the calculation is for its best site. The 12 chances that H₂ or CH₄ reacts at a collision with a metal were 1.6 decades off, too high in 12, which passes (rev-vdW-DF2 was 1.0 decades off, too high in 10, and passes). The 43 full layers' densities were 27% off, which misses. On metals the outcome was right for 42 of 43 molecules that react on heating, and 18 of 27 that leave whole, which misses. Another 5 of its slowest cases hadn't ended. No rate was checked for a precursor of Mo, Ru or Hf, on a native oxide, or for any precursor on a layer.", "In r²SCAN+rVV10, 39 bound states moved by 0.02 eV on average (1% of the binding), and by 0.2 eV at most. The tops of 34 fastest reactions moved by 0.11 eV (11% of the barrier): four were lower by 0.1 to 0.5 eV, and three were higher, the worst by 0.8 and 1.2 eV. Once a slower reaction's top fell by 0.5 eV, which made it the fastest. Both searches share their potentials and their rules for sites, so they can miss the same path.", "Outside the rates, energies are electronic ones, extrapolated to no smearing, with no zero-point, thermal or entropy terms and no spin–orbit coupling. They hold for this slab and coverage, and the slab's size wasn't varied for this case.", "The face is one ideal slab, without steps, defects or impurities other than any that its description names, and it carries one such molecule in each cell.", "These are calculated steps on ideal slabs, and no forecast of whether or where a film grows, even where the methods agree. A rule that we built on such steps called 22 of 50 published cases of selective deposition rightly (44%), where always saying “no selectivity” gets 25.", "The SiO₂ slab isn't in its lowest form. The values here count from the slab as it was prepared, unless they say otherwise."], "doubts": ["This is one patch of 1.5 nm² of one glass, whose sites differ from each other and from other patches'. It has strained small rings, and hollows about 5 Å deep."], "binding": {"value": {"quantity": "adsorption energy, which is negative where it binds. With its sign turned it's the barrier to desorption, if none lies in the way of adsorption", "eV": {"r²SCAN+rVV10": -1.25, "HSE06-D3(BJ)": -1.24, "optB88-vdW": -1.23, "rev-vdW-DF2": -1.03, "ωB97M-V": -1.19}, "agreement": "The slab's 5 methods with dispersion agree on the sign, and span 0.22 eV, or 18% of r²SCAN+rVV10's value."}, "relaxed_poses_above_the_lowest_in_r²SCAN+rVV10_eV": "0.00, 0.02, 0.02, 0.02, 0.09, 0.11, 0.12. These are the relaxations' own energies, before any search for a lower magnetic state.", "held_by": "1 bond between its Al and the face's O", "shortest_distances_Å": {"its Al to the face's O": 1.97}, "states": {"the surface alone": {"bonded_neighbours_Å": {"Si74": "O98 1.59, O77 1.61, O78 1.64, O63 1.65", "O98": "H99 0.98, Si74 1.59"}, "bader_charges_e": {"Si74": 3.35, "O98": -1.49}, "gap_eV": {"r²SCAN+rVV10": 6.22, "HSE06-D3(BJ)": 7.34}, "band_edges_from_the_vacuum_eV": {"r²SCAN+rVV10": {"highest_filled": -8.15, "lowest_empty": -1.93}, "HSE06-D3(BJ)": {"highest_filled": -9.09, "lowest_empty": -1.75}}, "dipole_e_Å": -0.49}, "the free molecule": {"bonded_neighbours_Å": {"Al102": "C104 1.96, C111 1.96, C118 1.96"}, "bader_charges_e": {"Al102": 2.32}, "homo_lumo_gap_eV": {"r²SCAN+rVV10": 5.07, "HSE06-D3(BJ)": 5.74}}, "the bound molecule": {"bonded_neighbours_Å": {"Si74": "O77 1.61, O78 1.63, O63 1.63, O98 1.63", "O98": "H99 1.01, Si74 1.63, Al102 1.97", "Al102": "O98 1.97, C104 1.98, C111 1.99, C118 2.01"}, "bader_charges_e": {"Si74": 3.35, "O98": -1.57, "Al102": 2.4, "sum over the atoms from the gas": 0.06}, "gap_eV": {"r²SCAN+rVV10": 3.83, "HSE06-D3(BJ)": 4.65}, "dipole_e_Å": -0.52}}, "vibrations": {"method": "r²SCAN+rVV10, harmonic, with imaginary wavenumbers written as negative", "moving_atoms": "C6H16AlO", "zero_point_energy_less_the_reactants_eV": 0.07, "wavenumbers_per_cm": [3067, 3063, 3049, 3036, 3030, 3022, 3003, 3002, 2993, 2992, 2972, 2970, 2965, 2958, 2942, 2787, 1520, 1517, 1510, 1497, 1495, 1494, 1476, 1444, 1441, 1393, 1388, 1377, 1344, 1268, 1266, 1251, 1221, 1214, 1187, 1016, 1009, 1005, 963, 952, 938, 927, 919, 909, 874, 768, 653, 635, 611, 573, 557, 500, 464, 338, 329, 299, 277, 251, 247, 212, 186, 160, 140, 138, 129, 116, 107, 86, 78, 55, 42, 40]}, "positions_Å": "O63 7.21 2.82 13.51; Si74 7.44 1.84 14.79; O77 6.21 0.82 14.89; O78 8.77 0.91 14.84; O98 7.45 2.83 16.10; H99 7.59 3.81 15.87; Al102 8.01 2.39 17.94; C103 6.48 4.97 18.61; C104 6.81 3.54 19.04; H105 5.84 5.50 19.32; H106 7.38 5.59 18.50; H107 5.92 4.99 17.66; H108 5.87 2.99 19.16; H109 7.24 3.57 20.05; C110 8.76 -0.56 17.98; C111 7.62 0.45 18.10; H112 9.53 -0.39 18.75; H113 8.42 -1.60 18.10; H114 9.29 -0.50 17.03; H115 6.81 0.18 17.42; H116 7.16 0.34 19.09; C117 10.28 4.28 18.55; C118 9.93 2.96 17.85; H119 11.35 4.51 18.54; H120 9.75 5.12 18.09; H121 9.98 4.27 19.60; H122 10.56 2.16 18.26; H123 10.20 3.05 16.78"}, "reactions": [{"sort": "exchange of its Et with the face's O–H", "equation": "O–H* + AlEt₃ → O–AlEt₂* + C₂H₆", "reacting_bonds": {"where_the_path's_search_began": "at an OH bonded to one Si, with that group's own hydrogen", "bonds_to_form": ["H97–C104", "Al102–O96"], "bonds_to_break": ["O96–H97", "Al102–C104"]}, "outcome": "One saddle was found on the path. The product has a lower form, which DFT relaxed from another start, and the way to it wasn't calculated.", "values": [{"quantity": "barrier, from the bound molecule to the highest saddle", "eV": {"r²SCAN+rVV10": 0.23, "HSE06-D3(BJ)": 0.23, "optB88-vdW": 0.12, "rev-vdW-DF2": 0.15, "ωB97M-V": 0.31}, "agreement": "The slab's 5 methods with dispersion span 0.19 eV, or 83% of r²SCAN+rVV10's value."}, {"quantity": "energy of the highest saddle, from the reactants apart", "eV": {"r²SCAN+rVV10": -1.02, "HSE06-D3(BJ)": -1.01, "optB88-vdW": -1.11, "rev-vdW-DF2": -0.88, "ωB97M-V": -0.88}, "agreement": "The slab's 5 methods with dispersion agree on the sign, and span 0.23 eV, or 23% of r²SCAN+rVV10's value."}, {"quantity": "reaction energy with all the products on the surface, from the reactants apart", "eV": {"r²SCAN+rVV10": -2.95, "HSE06-D3(BJ)": -2.98, "optB88-vdW": -3.07, "rev-vdW-DF2": -2.79, "ωB97M-V": -2.92}, "agreement": "The slab's 5 methods with dispersion agree on the sign, and span 0.28 eV, or 9% of r²SCAN+rVV10's value."}, {"quantity": "reaction energy with the by-product in the gas, from the reactants apart", "eV": {"r²SCAN+rVV10": -2.68, "HSE06-D3(BJ)": -2.71, "optB88-vdW": -2.77, "rev-vdW-DF2": -2.56, "ωB97M-V": -2.67}, "agreement": "The slab's 5 methods with dispersion agree on the sign, and span 0.21 eV, or 8% of r²SCAN+rVV10's value."}, {"quantity": "the same, with the product in its settled form", "eV": {"r²SCAN+rVV10": -2.95, "HSE06-D3(BJ)": -2.88, "optB88-vdW": -2.92, "rev-vdW-DF2": -2.71, "ωB97M-V": -2.91}, "agreement": "The slab's 5 methods with dispersion agree on the sign, and span 0.24 eV, or 8% of r²SCAN+rVV10's value."}, {"quantity": "desorption energy of the by-product, which includes the surface's relaxation afterwards, with no barrier searched for", "eV": {"r²SCAN+rVV10": 0.27, "HSE06-D3(BJ)": 0.27, "optB88-vdW": 0.3, "rev-vdW-DF2": 0.23, "ωB97M-V": 0.26}, "agreement": "The slab's 5 methods with dispersion agree on the sign, and span 0.07 eV, or 26% of r²SCAN+rVV10's value."}], "states": [{"state": "the path's start", "is": "a minimum", "energy_eV": -1.12, "lengths_Å": {"H97–C104": 1.84, "Al102–O96": 3.2, "O96–H97": 1.01, "Al102–C104": 2.04}, "bonded_neighbours_Å": {"O96": "H97 1.01, Si72 1.62", "H97": "O96 1.01", "Al102": "C118 1.97, C111 1.97, C104 2.04, O94 2.01", "C104": "H108 1.10, H109 1.10, C103 1.54, Al102 2.04"}, "bader_charges_e": {"O96": -1.48, "H97": 0.61, "Al102": 2.39, "C104": -0.69, "sum over the atoms from the gas": 0.09}, "gap_eV": {"r²SCAN+rVV10": 3.6, "HSE06-D3(BJ)": 4.43}, "dipole_e_Å": -0.67, "other_bonds_since_the_reactants": "O94–Al102 formed"}, {"state": "the saddle", "is": "a saddle", "energy_eV": -1.02, "lengths_Å": {"H97–C104": 1.54, "Al102–O96": 2.93, "O96–H97": 1.13, "Al102–C104": 2.09}, "angles_deg": {"O96–H97–C104": 169, "Al102–C104–H97": 70, "H97–O96–Al102": 37, "C104–Al102–O96": 61}, "imaginary_wavenumber_per_cm": 464, "bonded_neighbours_Å": {"O96": "H97 1.13, Si72 1.61", "H97": "O96 1.13", "Al102": "C118 1.96, C111 1.97, C104 2.09, O94 1.97", "C104": "H108 1.10, H109 1.11, C103 1.54, Al102 2.09"}, "bader_charges_e": {"O96": -1.49, "H97": 0.52, "Al102": 2.4, "C104": -0.64}, "gap_eV": {"r²SCAN+rVV10": 3.87, "HSE06-D3(BJ)": 4.71}, "dipole_e_Å": -0.53, "other_bonds_since_the_reactants": "O94–Al102 formed"}, {"state": "the path's end", "is": "a minimum", "energy_eV": -2.95, "lengths_Å": {"H97–C104": 1.09, "Al102–O96": 1.85, "O96–H97": 2.58, "Al102–C104": 4.45}, "bonded_neighbours_Å": {"O96": "Si72 1.60, Al102 1.85", "H97": "C104 1.09", "Al102": "O96 1.85, O94 1.96, C111 1.95, C118 1.96, Si72 2.61", "C104": "H109 1.09, H97 1.09, H108 1.09, C103 1.52"}, "bader_charges_e": {"O96": -1.65, "H97": 0.0, "Al102": 2.43, "C104": 0.03}, "gap_eV": {"r²SCAN+rVV10": 4.04, "HSE06-D3(BJ)": 4.89}, "dipole_e_Å": -0.37, "other_bonds_since_the_reactants": "Si72–Al102 and O94–Al102 formed"}, {"state": "the surface after the step", "is": "a minimum", "lengths_Å": {"Al102–O96": 1.84}, "bonded_neighbours_Å": {"O96": "Si72 1.59, Al102 1.84", "Al102": "O96 1.84, O94 1.97, C111 1.95, C118 1.96, Si72 2.61"}, "bader_charges_e": {"O96": -1.65, "Al102": 2.43}, "gap_eV": {"r²SCAN+rVV10": 4.0, "HSE06-D3(BJ)": 4.83}, "band_edges_from_the_vacuum_eV": {"r²SCAN+rVV10": {"highest_filled": -5.89, "lowest_empty": -1.89}, "HSE06-D3(BJ)": {"highest_filled": -6.5, "lowest_empty": -1.67}}, "dipole_e_Å": -0.46, "other_bonds_since_the_reactants": "Si72–Al102 and O94–Al102 formed"}, {"state": "the leaving gas", "is": "a molecule of C₂H₆", "lengths_Å": {"H97–C104": 1.09}, "bonded_neighbours_Å": {"H97": "C104 1.09", "C104": "H109 1.09, H108 1.09, H97 1.09, C103 1.52"}, "bader_charges_e": {"H97": -0.02, "C104": 0.06}, "homo_lumo_gap_eV": {"r²SCAN+rVV10": 8.38, "HSE06-D3(BJ)": 8.78}}, {"state": "the settled product", "bonded_neighbours_Å": {"O96": "H99 0.99, Si72 1.65, Al102 1.94", "Al102": "O98 1.75, O96 1.94, C118 1.96, C111 1.97"}, "bader_charges_e": {"O96": -1.54, "Al102": 2.46}, "gap_eV": {"r²SCAN+rVV10": 3.83, "HSE06-D3(BJ)": 4.68}, "dipole_e_Å": -0.56}], "vibrations_at_its_top": {"method": "r²SCAN+rVV10, harmonic, with imaginary wavenumbers written as negative", "moving_atoms": "C6H17AlO", "zero_point_energy_less_the_reactants_eV": -0.02, "wavenumbers_per_cm": [3226, 3100, 3086, 3077, 3068, 3055, 3053, 3032, 3023, 3022, 3011, 2997, 2997, 2977, 2974, 2923, 1540, 1508, 1506, 1504, 1490, 1488, 1483, 1443, 1440, 1438, 1413, 1399, 1396, 1289, 1268, 1257, 1255, 1225, 1221, 1191, 1179, 1081, 1008, 1003, 1001, 962, 959, 927, 924, 918, 831, 749, 686, 653, 609, 602, 557, 480, 455, 429, 322, 276, 258, 255, 222, 211, 200, 188, 142, 130, 107, 102, 77, 69, 65, 57, 29, 16, -370]}, "positions_Å": {"the saddle": "Si72 8.25 6.53 14.72; O94 7.15 7.61 15.36; O96 8.20 5.34 15.80; H97 7.82 5.76 16.78; Al102 6.12 7.05 16.94; C103 7.90 4.83 18.73; C104 7.57 6.25 18.22; H105 8.15 4.84 19.79; H106 7.07 4.15 18.58; H107 8.76 4.40 18.20; H108 8.43 6.92 18.35; H109 6.83 6.65 18.93; C110 4.79 5.40 14.82; C111 4.81 5.71 16.32; H112 5.74 4.96 14.48; H113 4.01 4.68 14.56; H114 4.61 6.29 14.22; H115 3.81 6.07 16.62; H116 4.96 4.78 16.88; C117 6.70 9.67 18.28; C118 5.58 8.78 17.71; H119 7.22 9.18 19.10; H120 7.45 9.91 17.52; H121 6.31 10.62 18.66; H122 5.00 9.34 16.97; H123 4.85 8.56 18.51", "the surface after the step": "Si72 8.19 6.45 14.73; O94 7.17 7.67 15.27; O96 7.67 5.41 15.81; Al102 6.47 6.50 16.69; C110 4.47 5.19 14.99; C111 4.62 6.04 16.27; H112 5.04 4.26 15.05; H113 3.43 4.92 14.79; H114 4.83 5.73 14.11; H115 4.03 6.96 16.17; H116 4.17 5.51 17.12; C117 8.70 7.38 18.37; C118 7.18 7.18 18.38; H119 9.22 6.44 18.19; H120 9.01 8.08 17.59; H121 9.08 7.78 19.32; H122 6.68 8.13 18.62; H123 6.90 6.51 19.20"}}], "rates": {"about": "Rates are by transition-state theory, from each named method's energies on r²SCAN+rVV10's structures, with a value for each temperature. The spread is the range of the methods' logarithms. rev-vdW-DF2 and optB88-vdW are close kin, so their agreement shows little. Gases are ideal, with their translation, rigid rotation, symmetry number and spin. Calculated vibrations are r²SCAN+rVV10's harmonic ones, of the whole molecule and of the surface's light atoms that it engages. A small imaginary one counts as real, and any under 50 cm⁻¹ is raised to that. Every site is taken to cover 0.2 nm², to match the calculated one, to ignore its neighbours and to trap each molecule that strikes it while it's empty. Desorption follows from that by detailed balance. “At once” marks a constant over kT/h, about 10¹³ s⁻¹, where this theory fails and no spread is given. A reaction's rate is how fast an unreacted site is converted for good, if that were its only reaction. A product can fall back until its by-product leaves, or until a further step uses it up, which is assumed to take a second. Only the time that a site spends unreacted is counted, so a rate can exceed that step's. The rate includes the wait for a molecule, so it can't exceed the collisions, and methods that all reach that limit may still differ on the barrier. Tunnelling, other conformers and a weakly bound molecule's free gliding are left out, so the spread isn't the whole error. These are single steps on an ideal face, and not rates of growth.", "celsius": [150, 250, 350, 450], "gas_pressure_Pa": 10, "log10_collisions_with_a_site_per_second": [4.4, 4.3, 4.3, 4.3], "the_whole_molecule": {"vibrations": "calculated", "entropy_of_adsorption_J_per_mol_K_at_250_C_and_1_bar": -223, "desorption": {"log10_prefactor_per_second_at_250_C": 19.8, "arrhenius_activation_energy_eV_at_250_C": {"r²SCAN+rVV10": 1.16, "rev-vdW-DF2": 0.94, "optB88-vdW": 1.14, "HSE06-D3(BJ)": 1.15, "ωB97M-V": 1.09}, "log10_rate_constant_per_second": {"r²SCAN+rVV10": [6.0, 8.6, 10.4, 11.7], "rev-vdW-DF2": [8.5, 10.7, 12.1, 13.2], "optB88-vdW": [6.2, 8.8, 10.6, 11.8], "HSE06-D3(BJ)": [6.1, 8.7, 10.5, 11.7], "ωB97M-V": [6.7, 9.2, 10.9, 12.1], "spread": [2.5, 2.1, 1.7, 1.5]}}, "log10_share_of_sites_taken_if_it_did_not_react": {"r²SCAN+rVV10": [-1.6, -4.3, -6.1, -7.4], "rev-vdW-DF2": [-4.1, -6.4, -7.8, -8.9], "optB88-vdW": [-1.9, -4.5, -6.3, -7.6], "HSE06-D3(BJ)": [-1.7, -4.4, -6.2, -7.5], "ωB97M-V": [-2.4, -4.9, -6.6, -7.8], "spread": [2.5, 2.1, 1.7, 1.5]}}, "reactions": [{"equation": "O–H* + AlEt₃ → O–AlEt₂* + C₂H₆", "vibrations": "calculated", "over_its_transition_state_from_the_bound_molecule": {"log10_prefactor_per_second_at_250_C": 13.3, "arrhenius_activation_energy_eV_at_250_C": {"r²SCAN+rVV10": 0.16, "rev-vdW-DF2": 0.08, "optB88-vdW": 0.05, "HSE06-D3(BJ)": 0.16, "ωB97M-V": 0.24}, "log10_rate_constant_per_second": {"r²SCAN+rVV10": [11.5, 11.8, 12.1, 12.2], "rev-vdW-DF2": [12.4, 12.6, 12.7, 12.8], "optB88-vdW": [12.8, 12.9, 13.0, 13.0], "HSE06-D3(BJ)": [11.5, 11.8, 12.1, 12.2], "ωB97M-V": [10.5, 11.1, 11.4, 11.7], "spread": [2.3, 1.8, 1.6, 1.3]}}, "log10_reverse_rate_constant_per_second": {"r²SCAN+rVV10": [-10.2, -6.1, -3.3, -1.3], "rev-vdW-DF2": [-9.9, -5.9, -3.1, -1.1], "optB88-vdW": [-10.7, -6.5, -3.6, -1.5], "HSE06-D3(BJ)": [-10.7, -6.5, -3.6, -1.5], "ωB97M-V": [-11.6, -7.2, -4.2, -2.1], "spread": [1.7, 1.3, 1.1, 1.0]}, "desorption_of_its_by_product": {"log10_rate_constant_per_second": {"r²SCAN+rVV10": [12.7, "at once", "at once", "at once"], "rev-vdW-DF2": ["at once", "at once", "at once", "at once"], "optB88-vdW": [12.3, 12.7, 13.0, 13.2], "HSE06-D3(BJ)": [12.6, 13.0, "at once", "at once"], "ωB97M-V": [12.8, "at once", "at once", "at once"]}}, "log10_chance_that_a_colliding_molecule_reacts_before_it_leaves": {"r²SCAN+rVV10": [0.0, 0.0, 0.0, -0.1], "rev-vdW-DF2": [0.0, 0.0, -0.1, -0.5], "optB88-vdW": [0.0, 0.0, 0.0, 0.0], "HSE06-D3(BJ)": [0.0, 0.0, 0.0, -0.1], "ωB97M-V": [0.0, 0.0, -0.1, -0.6], "spread": [0.0, 0.0, 0.1, 0.6]}, "log10_rate_per_site_per_second": {"r²SCAN+rVV10": [4.4, 4.3, 4.3, 4.2], "rev-vdW-DF2": [4.4, 4.3, 4.2, 3.7], "optB88-vdW": [4.4, 4.3, 4.3, 4.2], "HSE06-D3(BJ)": [4.4, 4.3, 4.3, 4.1], "ωB97M-V": [4.4, 4.3, 4.2, 3.7], "spread": [0.0, 0.0, 0.1, 0.5]}}]}, "run_times": ["placing of the adsorbate's starts, by geometry alone: 5 s on 4 vCPUs (Intel Xeon).", "relaxations with a learned potential, and not DFT, 2 runs (123 atoms): 1 to 70 s each on one shared H100.", "anneals by molecular dynamics, and relaxations with a learned potential, and not DFT, 2 runs (115 to 123 atoms): 56 to 88 s each on one shared H100.", "search for poses with the learned potential PET-MAD-S 1.6.0 and D3 (123 atoms): 2,282 s on 16 vCPUs (AMD EPYC).", "r²SCAN+rVV10 relaxation, with the learned potential PET-MAD choosing the steps, 12 runs (101 to 123 atoms): 32 to 193 s each on 16 vCPUs (AMD EPYC, Intel Xeon).", "r²SCAN+rVV10 single point, with a search for lower electronic states, 9 runs (101 to 123 atoms): 46 to 199 s each on 16 vCPUs (AMD EPYC, Intel Xeon).", "r²SCAN+rVV10 relaxation of a molecule in the DFT code, with the learned potential PET-MAD choosing the steps, 2 runs (8 to 22 atoms): 63 to 129 s each on 8 vCPUs (Intel Xeon).", "r²SCAN+rVV10 single point of a molecule in the DFT code, with a search for lower electronic states, 2 runs (8 to 22 atoms): 64 to 89 s each on 8 vCPUs (Intel Xeon).", "search for the step's paths with the learned potential PET-MAD and D3(BJ) (123 atoms): 5,820 s on 16 vCPUs (AMD EPYC).", "first guesses at the step's saddles with the learned potential PET-MAD and D3(BJ) (123 atoms): 595 s on 16 vCPUs (AMD EPYC).", "searches for saddles and their ends with a learned potential, and not DFT, 3 runs (123 atoms): 37 to 233 s each on one shared H100.", "turning groups about their bonds, with no energies: 2 s on 4 vCPUs (Intel Xeon).", "checks of the proposed structures with the learned potential PET-MAD and D3(BJ) (123 atoms): 644 s on 8 vCPUs (AMD EPYC).", "r²SCAN+rVV10 search for saddles and their ends in the DFT code, with the learned potential PET-MAD choosing the steps (123 atoms): 887 s on 32 vCPUs (AMD EPYC).", "rev-vdW-DF2 single point of a molecule in the DFT code, with a search for lower electronic states, 2 runs (8 to 22 atoms): 37 to 40 s each on 8 vCPUs (AMD EPYC, Intel Xeon).", "optB88-vdW single point of a molecule in the DFT code, with a search for lower electronic states, 2 runs (8 to 22 atoms): 39 to 43 s each on 8 vCPUs (AMD EPYC, Intel Xeon).", "HSE06-D3(BJ) single point of a molecule in the DFT code, with a search for lower electronic states (22 atoms): 24 s on 16 vCPUs (AMD EPYC).", "ωB97M-V single point of a molecule in the DFT code, with a search for lower electronic states (22 atoms): 132 s on 16 vCPUs (Intel Xeon).", "HSE06-D3(BJ) single point of a molecule in the DFT code, with a search for lower electronic states (8 atoms): 48 s on 8 vCPUs (Intel Xeon).", "ωB97M-V single point of a molecule in the DFT code, with a search for lower electronic states (8 atoms): 134 s on 8 vCPUs (Intel Xeon).", "rev-vdW-DF2 single point, with a search for lower electronic states, 3 runs (101 to 123 atoms): 30 to 97 s each on 16 vCPUs (AMD EPYC, Intel Xeon).", "optB88-vdW single point, with a search for lower electronic states, 3 runs (101 to 123 atoms): 29 to 74 s each on 16 vCPUs (AMD EPYC, Intel Xeon).", "HSE06-D3(BJ) single point, with a search for lower electronic states (101 atoms): 13 s on one H200.", "ωB97M-V single point, with a search for lower electronic states (101 atoms): 31 s on one H200.", "rev-vdW-DF2 single points on 4 structures in the DFT code, with a search for lower electronic states (123 atoms): 597 s on 16 vCPUs (Intel Xeon).", "optB88-vdW single points on 4 structures in the DFT code, with a search for lower electronic states (123 atoms): 528 s on 16 vCPUs (Intel Xeon).", "HSE06-D3(BJ) single points on 4 structures in the DFT code, with a search for lower electronic states (123 atoms): 1,323 s on 16 vCPUs (Intel Xeon).", "ωB97M-V single points on 4 structures in the DFT code, with a search for lower electronic states (123 atoms): 6,291 s on 16 vCPUs (Intel Xeon).", "r²SCAN+rVV10 force constants by finite differences in the DFT code, 11 runs (101 to 123 atoms): 111 to 2,610 s each on 16 vCPUs (AMD EPYC, Intel Xeon).", "r²SCAN+rVV10 force constants by finite differences in the DFT code, 2 runs (8 to 22 atoms): 163 to 3,558 s each on 8 vCPUs (AMD EPYC, Intel Xeon).", "HSE06-D3(BJ) single point, with a search for lower electronic states, 2 runs (115 to 123 atoms): 196 to 245 s each on 16 vCPUs (AMD EPYC, Intel Xeon).", "ωB97M-V single point, with a search for lower electronic states, 2 runs (115 to 123 atoms): 472 to 1,033 s each on 16 vCPUs (AMD EPYC, Intel Xeon)."]}